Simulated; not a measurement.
{"formula": "Sc12Ni6Au", "space_group": "Im-3", "property": "electric field gradients and quadrupole couplings", "method": {"name": "r²SCAN", "program": "our DFT code", "known_error": "In our tests on 74 crystals, none a known magnet or with a U, 83 quadrupole couplings lay typically 10% from the measured ones, but small ones can be far off, and in four salts with nearly degenerate d orbitals Fe's Mössbauer splittings were mostly 1.6 to 3 times too large."}, "notes": ["The gradients are for atoms at rest. Vzz is the tensor's principal value of largest size. A coupling is the size of eQVzz/h, for the isotope's tabulated quadrupole moment Q (Stone, IAEA, INDC(NDS)-0833, 2021).", "Spin–orbit coupling is left out, which can move the gradients at and beside Au. In our tests it moved some heavy elements' by next to nothing, and Bi's in Bi₂Se₃ by over half.", "The gradient at Ni is less sure than the known error says. In our repeats of gradients over 0.3 × 10²¹ V/m² that passed our other checks, our DFT code's and VASP's sizes differed by over a quarter at 17 of 48 sites of Ni and 12 of 44 of Ir, against 4% of all others.", "The gradients are those of the magnetic state, whose order, uneven filling of the orbitals or slight distortion can give a site a gradient or an asymmetry that the structure's symmetry forbids. Where it makes a site's atoms differ, the largest is given. An NQR line leaves out the hyperfine field of that order, which would split it."], "caution": "Some of these results are doubtful; see the notes after them.", "structure": {"cell": {"a": 8.932}, "sites": [["Sc", "24g", 0, 0.186, 0.2943], ["Ni", "12e", 0.1307, 0, 0.5], ["Au", "2a", 0, 0, 0]], "relaxed_in": "r²SCAN", "starting_structure": "a calculated one from the Alexandria database"}, "values": {"sites": {"Sc": {"Vzz_1e21_V_per_m2": 1.5, "asymmetry": 0.47, "Vzz_axis": "along ⟨100⟩", "isotope": "45Sc", "quadrupole_coupling_size_MHz": 7.96, "highest_NQR_line_MHz": 1.67}, "Ni": {"Vzz_1e21_V_per_m2": -6.48, "asymmetry": 0.82, "isotope": "61Ni", "quadrupole_coupling_size_MHz": 25.4, "highest_NQR_line_MHz": 14.0}, "Au": {"Vzz_1e21_V_per_m2": 0.0}}}, "ground_state": {"method": "r²SCAN", "program": "our DFT code", "energy_above_hull_meV_per_atom": 38, "magnetic_order": "ferromagnetic", "kind_of_order_is_decided_in_this_method": false}, "notes_on_the_results": {"notes": ["At Ni, a coarser mesh of k-points may change the gradient by up to a quarter, or by 0.04 × 10²¹ V/m² where it is small.", "Where the asymmetry is near 1, Vzz's sign and axis say little.", "The remaining notes are on the crystal's structure and ground state.", "The magnetic order is undecided, since a rougher run with opposed spins, which are slight within the atomic spheres, ended near or below parallel spins and wasn't followed up. DFT often gives a metal weak moments that the real one lacks, so this one's may not be real."]}, "run_times": {"this_property": ["Our DFT code, r²SCAN single point with electric field gradients, 2 runs (19 atoms, spin-polarised): 61 s (256 k-points) and 71 s (500 k-points) on 16 vCPUs (Intel Xeon)."]}}